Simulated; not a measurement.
{"formula": "NaTlReF6", "space_group": "P-31c", "property": "refractive index and optical absorption", "method": {"name": "r²SCAN by independent particles, moved to HSE06's gap, without excitons, local fields, phonons or spin–orbit coupling", "program": "dft", "known_error": "We have no test on magnets, and in our tests on 54 other crystals with direct gaps over 1.2 eV, it missed the refractive index measured below the gap by 3% on average."}, "notes": ["In a magnet one shift for all transitions is crude, and those within an ion's own shell, which colour many such crystals, are missing. With Tl, spin–orbit coupling could lower the edge by anything from almost nothing to about 1.2 eV, and no value from this spectrum is corrected for that. If p, d or f levels of Tl and Re form a band edge, spin–orbit coupling mixes them, which can brighten a weak or forbidden transition, though not one that parity forbids.", "Spin–orbit coupling, which is left out, may change the gap and this spectrum.", "The onsets share the error of HSE06's gap. In our one test on a magnet of a 4d or 5d metal HSE06's gap was about 2 eV wider than the measured one, and in 44 magnetic insulators of 3d metals it missed by 0.7 eV on average.", "The remaining notes are on the crystal's structure and ground state.", "With spin–orbit coupling a gap in r²SCAN is usually too narrow, so it needn't be nearer the real one than the gap without.", "The magnetic orders were compared without spin–orbit coupling, which is strong on Re, and can change which is lowest.", "r²SCAN can choose the wrong magnetic order, or give one to a crystal that really has none."], "caution": "The crystal's structure or ground state is in some doubt; see the notes after the results.", "structure": {"cell": {"a": 5.766, "c": 11.521}, "sites": [["Na", "2c", "1/3", "2/3", 0.25], ["Tl", "2b", 0, 0, 0], ["Re", "2d", "2/3", "1/3", 0.25], ["F", "12i", 0.0437, 0.391, 0.655]], "relaxed_in": "r²SCAN", "starting_structure": "a calculated one from the Alexandria database"}, "values": {"refractive_index_at_long_wavelengths": 1.54, "electronic_permittivity": 2.37, "refractive_index_at_589_nm": 1.56, "birefringence_at_long_wavelengths": 0.001, "birefringence_at_589_nm": 0.001, "abbe_number": 46, "onset_of_direct_absorption_at_1_per_μm_eV": 4.16, "onset_above_band_gap_eV": 0.02, "onset_of_direct_absorption_at_10_per_μm_eV": 6.62, "direct_absorption_at_589_nm_per_μm": 0, "efficiency_of_an_ideal_solar_cell_0.5_μm_thick_by_direct_absorption_percent": 0.0}, "ground_state": {"method": "r²SCAN", "program": "dft", "energy_above_hull_meV_per_atom": 28, "magnetic_order": "antiferromagnetic", "kind_of_order_is_decided_in_this_method": false}, "notes_on_the_results": {"notes": ["Every transition is moved up by 1.45 eV, which makes the least direct gap 4.16 eV, as in HSE06. That is also its band gap, to within 0.02 eV.", "The transition across r²SCAN's least direct gap, at L, is forbidden or nearly so: its Kane energy 2|p|²/m is under 0.01 eV. No transition at that point up to 3.0 eV higher has a mean Kane energy of 1 eV.", "The polarisations' onsets lie close together: their spread, from where one reaches 1 per μm to where all do, is 0.01 eV.", "Up to 11 eV, the mean ε₂, smoothed by 0.1 eV, has peaks of 0.24 at 6.0 eV, 0.93 at 6.7 eV and 5.9 at 8.6 eV.", "The remaining notes are on the crystal's structure and ground state.", "The magnetic order is undecided, since the lowest states are too close to rank with confidence.", "The gap depends on the order: in r²SCAN and on the same k-points, another state, with a net moment of 3.0 μB per formula unit, has a gap that is 0.14 eV narrower.", "Without a U, the gap in r²SCAN of a compound with moments on an open d shell can be several times too narrow."]}, "run_times": {"this_property": ["HSE06 single point with band energies (18 atoms, 32 k-points, bands at 1 k-point, spin-polarised): 1.7 min on 16 vCPUs (Intel Xeon).", "r²SCAN single point with independent-particle optics (18 atoms, 150 k-points, 75-point k-mesh for the optics, 155 bands, k·p interpolation between the k-points, spin-polarised): 30 s on 16 vCPUs (AMD EPYC).", "r²SCAN single point with independent-particle optics (18 atoms, 150 k-points, 1 k-point for the optics, 42 empty bands, spin-polarised): 44 s on 16 vCPUs (Intel Xeon).", "Together these used 47 vCPU-minutes."]}}